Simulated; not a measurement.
{"formula": "C16H12Cl4N2O2", "space_group": "C2/c", "property": "band gap", "method": {"name": "HSE06, without phonons or spin–orbit coupling, but for the values that name the coupling", "program": "dft", "known_error": ""}, "notes": ["Coordinates of k are in the reciprocal axes of the conventional cell."], "structure": {"cell": {"a": 19.154, "b": 10.092, "c": 8.829, "beta": 114.04}, "sites": [["C", "8f", 0.063, 0.2423, 0.1459], ["C", "8f", 0.0753, 0.3751, 0.1745], ["C", "8f", 0.0943, 0.15, 0.2757], ["C", "8f", 0.1219, 0.421, 0.3349], ["C", "8f", 0.1393, 0.1935, 0.4325], ["C", "8f", 0.1388, 0.4424, 0.8546], ["C", "8f", 0.1577, 0.3309, 0.4728], ["C", "8f", 0.2122, 0.7451, 0.5107], ["H", "8f", 0.0523, 0.4458, 0.0738], ["H", "8f", 0.0832, 0.0453, 0.251], ["H", "8f", 0.1122, 0.3756, 0.7504], ["H", "8f", 0.1683, 0.1953, 0.9163], ["H", "8f", 0.2113, 0.4597, 0.0871], ["H", "8f", 0.2209, 0.2195, 0.134], ["O", "8f", 0.2016, 0.3699, 0.6163], ["N", "8f", 0.1872, 0.3911, 0.9931], ["Cl", "8f", 0.0105, 0.1859, 0.9452], ["Cl", "8f", 0.1786, 0.0794, 0.5914]], "relaxed_in": "r²SCAN+rVV10", "starting_structure": "a measured one from the Crystallography Open Database"}, "values": {"band_gap_eV": 2.49, "gap_type": "indirect, but nearly direct", "valence_top_at": "zone-boundary point k = (1, 0, 0)", "conduction_bottom_at": "Γ", "least_direct_gap_eV": 2.52, "least_direct_gap_at": "Γ", "band_gap_with_spin_orbit_eV": 2.49}, "ground_state": {"method": "r²SCAN+rVV10", "program": "dft", "energy_above_hull_meV_per_atom": 300, "band_gap_eV": 1.81, "magnetic_order": "none"}, "notes_on_the_results": {"notes": ["Spin–orbit coupling doesn't change the gap in r²SCAN on this structure, and so is taken not to change HSE06's.", "The remaining notes are on the crystal's structure and ground state.", "Its volume ends 7% smaller than in the measured structure from which it began. The calculation leaves out thermal and zero-point expansion."]}, "run_times": {"this_property": ["HSE06 single point with band energies (72 atoms, 16 k-points, bands at 3 k-points): 51 s on 32 vCPUs (Intel Xeon).", "r²SCAN single point, 2 runs (72 atoms): 14 s (16 k-points) and 39 s (60 k-points) on 16 vCPUs (Intel Xeon).", "r²SCAN single point with band energies, 2 runs (72 atoms, 16 k-points): 34 s (bands at 50 k-points) and 44 s (bands at 10 k-points) on 16 vCPUs (Intel Xeon).", "r²SCAN+SOC single point with band energies (72 atoms, 16 k-points, with a search for the band edges over many further k-points): 37 s on 16 vCPUs (Intel Xeon).", "Together these used 72 vCPU-minutes.", "Of these, the runs added for a study of the band edges with spin–orbit coupling (methods run: r²SCAN, r²SCAN+SOC) used 45 vCPU-minutes.", "A calculation may also rest on runs that weren't added for it."]}}